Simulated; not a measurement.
{"formula": "Sr2MnZrSe5", "space_group": "Cmc2_1", "property": "band gap and magnetic moments under pressure", "method": {"name": "r²SCAN+rVV10, from cells of slightly less and more volume with the shape and atoms relaxed, at 0 K", "program": "dft", "known_error": "In our tests of r²SCAN on nine mostly stiff crystals without moments, the gap's dE/d ln V was on average 1.0 eV from the measured one and its dE/dP 7 meV per GPa, though a soft crystal's error per GPa can be many times that, and those tests say nothing of a magnet's slopes."}, "notes": ["The remaining notes are on the crystal's structure and ground state.", "Without a U, the gap in r²SCAN+rVV10 of a compound with moments on an open d shell can be several times too narrow.", "r²SCAN+rVV10 can choose the wrong magnetic order, or give one to a crystal that really has none."], "values": {"gap_slope_with_pressure_meV_per_GPa": -70.0, "gap_slope_with_log_volume_eV": 2.94, "least_direct_gap_slope_with_log_volume_eV": 2.67, "log_moment_slope_with_log_volume": 0.12, "hydrostatic_bulk_modulus_GPa": 42.0}, "structure": {"cell": {"a": 4.069, "b": 17.805, "c": 12.866}, "sites": [["Sr", "4a", 0, 0.1062, 0], ["Sr", "4a", 0, 0.1257, 0.365], ["Mn", "4a", 0, 0.4404, 0.2364], ["Zr", "4a", 0, 0.2098, 0.6571], ["Se", "4a", 0, 0.0594, 0.6255], ["Se", "4a", 0, 0.2826, 0.0155], ["Se", "4a", 0, 0.3028, 0.3023], ["Se", "4a", 0, 0.3575, 0.6768], ["Se", "4a", 0, 0.5017, 0.4056]], "relaxed_in": "r²SCAN+rVV10", "starting_structure": "a calculated one from the Alexandria database"}, "ground_state": {"method": "r²SCAN+rVV10", "program": "dft", "energy_above_hull_meV_per_atom": 22, "band_gap_eV": 0.76, "magnetic_order": "antiferromagnetic"}, "notes_on_the_results": {"notes": ["With 2% less and more volume (steps of 0.02 in ln V), and the shape and atoms relaxed, in the same magnetic order, the pressure changes by +0.90 and −0.78 GPa, which is a bulk modulus of 42.0 GPa. Each 1% of volume changes a by 0.21%, b by 0.31% and c by 0.49%.", "The r²SCAN+rVV10 gap changes by −58 meV when squeezed and by +60 meV when stretched, so dE/d ln V is 2.94 eV and dE/dP is −70.0 meV per GPa.", "The least direct gap changes by −52 meV when squeezed and by +54 meV when stretched, so its dE/d ln V is 2.67 eV and its dE/dP is −63.6 meV per GPa.", "The integral of the spin density's size, which is 0.54 μB per atom, changes by −0.25% when squeezed and by +0.24% when stretched, so d ln m/d ln V is 0.12."]}, "run_times": {"this_property": ["r²SCAN+rVV10 relaxation in a fixed cell, 9 runs (36 atoms, 48 k-points, spin-polarised): from 3.6 min (3 steps) to 8.1 min (5 steps) on 16 vCPUs (AMD EPYC), summing to 47 min.", "r²SCAN+rVV10 single point with band energies, 3 runs (36 atoms, 48 k-points, bands at 23 k-points, spin-polarised): 1.8 to 2.0 min each on 16 vCPUs (AMD EPYC), summing to 5.6 min.", "Together these used 14 vCPU-hours."]}}